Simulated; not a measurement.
{"formula": "La2Pd2SbAs", "space_group": "P-6m2", "property": "electric field gradients and quadrupole couplings", "method": {"name": "r²SCAN", "program": "dft", "known_error": "In our tests on 74 crystals, 83 quadrupole couplings of various elements lay typically 10% from the measured ones, and within 25% four times in five, though small ones can be far off."}, "notes": ["The gradients are for atoms at rest. Vzz is the tensor's principal value of largest size. A coupling is the size of eQVzz/h, for the isotope's tabulated quadrupole moment Q (Stone, IAEA, INDC(NDS)-0833, 2021). A site's number counts its element's sites in the structure's order.", "Spin–orbit coupling is left out, which can move the gradients at and beside Sb. In our tests it moved some heavy elements' by next to nothing, and Bi's in Bi₂Se₃ by over half."], "caution": "Some of these results are doubtful; see the notes after them.", "values": {"sites": {"La": {"Vzz_1e21_V_per_m2": 0.18, "asymmetry": 0.0, "isotope": "139La", "quadrupole_coupling_size_MHz": 0.888, "highest_NQR_line_MHz": 0.19}, "Pd1": {"Vzz_1e21_V_per_m2": null}, "Pd2": {"Vzz_1e21_V_per_m2": null}, "Sb": {"Vzz_1e21_V_per_m2": -6.07, "asymmetry": 0.0, "isotope": "121Sb", "quadrupole_coupling_size_MHz": 79.7, "highest_NQR_line_MHz": 23.9}, "As": {"Vzz_1e21_V_per_m2": -10.5, "asymmetry": 0.0, "Vzz_axis": "along c", "isotope": "75As", "quadrupole_coupling_size_MHz": 79.2, "highest_NQR_line_MHz": 39.6}}}, "structure": {"cell": {"a": 4.52, "c": 8.157}, "sites": [["La", "2g", 0, 0, 0.2398], ["Pd", "1c", "1/3", "2/3", 0], ["Pd", "1f", "2/3", "1/3", 0.5], ["Sb", "1d", "1/3", "2/3", 0.5], ["As", "1e", "2/3", "1/3", 0]], "relaxed_in": "r²SCAN", "starting_structure": "a calculated one from the Open Quantum Materials Database"}, "ground_state": {"method": "r²SCAN", "program": "dft", "energy_above_hull_meV_per_atom": 19, "magnetic_order": "none"}, "notes_on_the_results": {"notes": ["In 10²¹ V/m², Vzz comes out as +14.3 (asymmetry 0.00) at Pd1 and +16.2 (asymmetry 0.00) at Pd2. That isn't given as a value, since it's what is left of large parts that cancel, on which our codes have disagreed.", "By Löwdin's projections, As's p orbital along the axis of Vzz holds 1.41 electrons, and the two across it 1.26 each on average. These counts move charge from anions to cations, so they compare only between sites with like neighbours, and to about 0.03 electron. In our tests an imbalance of under 0.2 electron followed the gradient poorly.", "At La and Sb, a coarser mesh of k-points may change the gradient by up to a quarter, or by 0.04 × 10²¹ V/m² where it is small."]}, "run_times": {"this_property": ["r²SCAN single point with electric field gradients, 2 runs (6 atoms): 28 s (1,568 k-points) and 52 s (3,240 k-points) on 4 vCPUs (AMD EPYC).", "r²SCAN single point (6 atoms, 726 k-points): 28 s on 4 vCPUs (AMD EPYC).", "Together these used 7.2 vCPU-minutes."]}}